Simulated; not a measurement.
{"formula": "KLiVCl6", "space_group": "C2", "property": "Bader charges", "method": {"name": "r²SCAN+U+rVV10 (U = 1 eV on V), with Bader's analysis of the density", "program": "our DFT code", "known_error": "In our tests on over 100 crystals, our DFT code's and VASP's mean charges of an element differed by 0.01 e in the median, and by about 0.3 e at most, in perchlorates, where our DFT code's match a calculation with all the electrons."}, "notes": ["A Bader charge is not an oxidation state: in a salt it's usually smaller, and in an alloy it also counts how the atoms share the space.", "Our own script averages the atoms' charges, and gives any maximum of the density on a bond between two like atoms of a non-metal or metalloid to those atoms.", "The remaining notes are on the crystal's structure and ground state.", "In our tests on five chlorides and bromides, the gap in r²SCAN with a U was up to 1.5 eV too narrow.", "r²SCAN+U+rVV10 can choose the wrong magnetic order, or give one to a crystal that really has none.", "A U can give moments to a compound with one d electron that really has none, as it does the metal SrVO₃, and VO₂, whose ions really pair.", "With a U, an order of the d orbitals can distort a crystal far more than it really does."], "caution": "The crystal's structure or ground state is in some doubt; see the notes after the results.", "structure": {"cell": {"a": 6.356, "b": 10.866, "c": 6.682, "beta": 90.37}, "sites": [["K", "2a", 0, 0, 0], ["Li", "2b", 0, 0.6739, 0.5], ["V", "2b", 0, 0.3341, 0.5], ["Cl", "4c", 0.1333, 0.4909, 0.6977], ["Cl", "4c", 0.168, 0.1908, 0.6994], ["Cl", "4c", 0.2057, 0.8204, 0.7066]], "relaxed_in": "r²SCAN+U+rVV10 (U = 1 eV on V)", "starting_structure": "a calculated one from the Alexandria database"}, "values": {"mean_charges_e": {"K": 0.88, "Li": 0.91, "V": 1.96, "Cl": -0.62}, "mean_basin_volumes_Å3": {"K": 21.6, "Li": 3.5, "V": 8.3, "Cl": 31.7}}, "ground_state": {"method": "r²SCAN+U+rVV10", "program": "our DFT code", "energy_above_hull_meV_per_atom": 38, "magnetic_order": "ferromagnetic", "kind_of_order_is_decided_in_this_method": false}, "notes_on_the_results": {"notes": ["The basins leave out 3% of the cell, where the density is under 0.001 electrons per bohr³.", "The remaining notes are on the crystal's structure and ground state.", "The crystal's relaxation began in space group P312 with 9 atoms in the primitive cell, and didn't keep that symmetry.", "The magnetic order is undecided, since the lowest states are too close to rank with confidence.", "The gap depends on the order: in r²SCAN+U+rVV10 and on the same k-points, another state, with opposed spins and no net moment, has a gap that is 0.14 eV wider."]}, "run_times": {"this_property": ["Our DFT code, r²SCAN+U+rVV10 single point with Bader charges (9 atoms, 192 k-points, spin-polarised): 34 s on 16 vCPUs (Intel Xeon)."]}}